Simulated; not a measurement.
{"formula": "Sr2MgP2", "space_group": "Ibam", "property": "orbital make-up of the electronic states", "method": {"name": "r²SCAN+rVV10, with Löwdin's projections of the states", "program": "our DFT code", "known_error": "In our tests on 61 crystals, our DFT code and VASP agreed within 0.05 eV on a centre and 1 point on a share nine times in ten, but another choice of orbitals often changes a share by 10 to 60% of itself, and typically moves a centre by 0.1 eV, or by 0.3 for an early metal's d and 0.7 for a metal's p."}, "notes": ["Our DFT code projects the states on free atoms' orbitals, made orthogonal by Löwdin's method, and our own script averages over energy, so counts and shares are approximate.", "A shell's centre is the mean energy of the middle 80% of its filled states, over all its element's atoms, and its marks are the means around their 10% and 90% points. Its count includes its share of the bonds, so a formally empty shell has one too.", "Energies are from the valence-band top, and states are counted down to −17 eV. A shell may have gaps between its marks, so its centre is a mean and needn't be a level. Weight in a distant band can pull a mark far out, and the centre too.", "The shares of the highest filled and the lowest empty state are means over any states that are degenerate with them. Those within 0.3 eV can differ, since a flatter band nearby can outweigh that state.", "The rest of the states lies in shells that aren't named, such as most elements' outer s, or in no orbital, as between the atoms. Most metals' empty p shells aren't projected on, so their neighbours' counts and shares take in part of that weight.", "The empty d shell of Sr is projected on for the shares, and not for the counts.", "The d shell of Sr is wide enough to take in part of the neighbours' states, so its weight in the filled states can be too high.", "The remaining notes are on the crystal's structure and ground state.", "The gap in r²SCAN+rVV10 is typically 20 to 30% too narrow, by our tests."], "values": {"filled_shells": {"P 3p": {"electrons_per_atom": 5.0, "centre_eV": -1.42, "lower_mark_eV": -2.9, "upper_mark_eV": -0.5}}, "shares_within_0.3_eV_of_the_valence_band_top_percent": {"P 3p": 87, "Sr 4d": 10, "the rest": 3}, "shares_within_0.3_eV_of_the_conduction_band_bottom_percent": {"Sr 4d": 89, "P 3p": 3, "the rest": 8}, "shares_of_the_highest_filled_state_percent": {"P 3p": 95, "Sr 4d": 2, "the rest": 3}, "shares_of_the_lowest_empty_state_percent": {"Sr 4d": 94, "P 3p": 1, "the rest": 4}}, "structure": {"cell": {"a": 6.847, "b": 12.325, "c": 6.242}, "sites": [["Sr", "8j", 0.1688, 0.3562, 0], ["Mg", "4a", 0, 0, 0.25], ["P", "8j", 0.2223, 0.1111, 0]], "relaxed_in": "r²SCAN+rVV10", "starting_structure": "a calculated one from the Alexandria database"}, "ground_state": {"method": "r²SCAN+rVV10", "program": "our DFT code", "energy_above_hull_meV_per_atom": 25, "magnetic_order": "none"}, "notes_on_the_results": {"notes": ["The remaining notes are on the crystal's structure and ground state.", "The crystal lies 25 meV per atom above another structure of this formula, one from OQMD in space group Cmc2_1."]}, "run_times": {"this_property": ["Our DFT code, r²SCAN+rVV10 single point with density of states, 2 runs (10 atoms, 5×5×5 k-mesh, 10×10×10 k-mesh for the density of states): 19 s each on 16 vCPUs (AMD EPYC).", "Of these, the runs added for the analysis of the shells (methods run: r²SCAN+rVV10) used 5.1 vCPU-minutes.", "Of these, the runs added for the analysis of the band edges (methods run: r²SCAN+rVV10) used 5.1 vCPU-minutes.", "A calculation may also rest on runs that weren't added for it."]}}